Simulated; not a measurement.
{"formula": "Sr3InN3", "space_group": "P6_3/m", "property": "Bader charges", "method": {"name": "r²SCAN, with Bader's analysis of the density", "program": "our DFT code", "known_error": "In our tests on over 100 crystals, our DFT code's and VASP's mean charges of an element differed by 0.01 e in the median, and by about 0.3 e at most, in perchlorates, where our DFT code's match a calculation with all the electrons."}, "notes": ["A Bader charge is not an oxidation state: in a salt it's usually smaller, and in an alloy it also counts how the atoms share the space.", "Our own script averages the atoms' charges, and gives any maximum of the density on a bond between two like atoms of a non-metal or metalloid to those atoms."], "structure": {"cell": {"a": 7.791, "c": 5.442}, "sites": [["Sr", "6h", 0.3489, 0.0692, 0.25], ["In", "2c", "1/3", "2/3", 0.25], ["N", "6h", 0.0769, 0.6949, 0.25]], "relaxed_in": "r²SCAN", "starting_structure": "a calculated one from the Alexandria database"}, "values": {"mean_charges_e": {"Sr": 1.44, "In": 0.93, "N": -1.75}, "mean_basin_volumes_Å3": {"Sr": 19.5, "In": 21.1, "N": 21.1}}, "ground_state": {"method": "r²SCAN", "program": "our DFT code", "energy_above_hull_meV_per_atom": 71, "magnetic_order": "none"}, "notes_on_the_results": {"notes": ["The remaining notes are on the crystal's structure and ground state.", "At its size, the gap in r²SCAN is typically 20 to 40% too narrow, by our tests, and can be under half the real one."]}, "run_times": {"this_property": ["Our DFT code, r²SCAN single point with Bader charges (14 atoms, 175 k-points): 18 s on 4 vCPUs (AMD EPYC)."]}}